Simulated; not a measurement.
{"formula": "Ga4SnSe7", "space_group": "Pc", "property": "piezoelectric response", "method": {"name": "r²SCAN+rVV10, from the Berry phases and stresses of strained cells, the Born charges and the vibrations at Γ, at 0 K, with the response to a field in r²SCAN", "program": "dft", "known_error": "In our tests of r²SCAN on three crystals like wurtzite, d₃₃ was 2 to 20% from the measured one, and a soft crystal's coefficients, or those whose electrons' and atoms' parts largely cancel, can be much further off."}, "notes": ["The coefficients are the independent ones of one domain, in Voigt's notation, with x along a and y in the plane of a and b. e is for a held strain, and d for a free crystal. Both change sign in the inverted crystal.", "The values leave out spin–orbit coupling.", "The remaining notes are on the crystal's structure and ground state.", "The gap in r²SCAN+rVV10 is typically 20 to 30% too narrow, by our tests."], "structure": {"cell": {"a": 7.592, "b": 6.676, "c": 13.044, "beta": 106.78}, "sites": [["Ga", "2a", 0, 0.0614, 0], ["Ga", "2a", 0.2489, 0.4238, 0.5076], ["Ga", "2a", 0.3726, 0.2476, 0.2429], ["Ga", "2a", 0.5031, 0.073, 0.0028], ["Sn", "2a", 0.847, 0.3685, 0.1936], ["Se", "2a", 0.0909, 0.0583, 0.194], ["Se", "2a", 0.2115, 0.2444, 0.9232], ["Se", "2a", 0.3727, 0.413, 0.695], ["Se", "2a", 0.487, 0.2683, 0.4393], ["Se", "2a", 0.6096, 0.0537, 0.1965], ["Se", "2a", 0.7293, 0.2676, 0.9535], ["Se", "2a", 0.9539, 0.2745, 0.4344]], "relaxed_in": "r²SCAN+rVV10", "starting_structure": "a measured one from the Crystallography Open Database"}, "values": {"largest_longitudinal_e_C_per_m2": 0.11, "largest_longitudinal_d_pC_per_N": 5.4, "largest_shear_d_pC_per_N": 9.8, "size_of_hydrostatic_d_pC_per_N": 1.2, "largest_longitudinal_g_mV_m_per_N": 28.7, "largest_thickness_coupling_k2_percent": 0.1, "largest_shear_thickness_coupling_k2_percent": 0.5, "largest_clamped_film_e31f_C_per_m2": 0.24, "largest_harvesting_figure_GPa": 0.29, "e_C_per_m2": {"e11": 0.04, "e12": 0.02, "e13": 0.06, "e15": -0.02, "e24": -0.01, "e26": 0.08, "e31": -0.04, "e32": 0.19, "e33": -0.07, "e35": -0.1}, "d_pC_per_N": {"d11": 0.3, "d12": -0.1, "d13": 0.9, "d15": -1.1, "d24": -0.5, "d26": 5.3, "d31": -1.2, "d32": 4.1, "d33": -2.5, "d35": -9.8}, "elastic_constants_GPa": {"C11": 79.8, "C12": 18.7, "C13": 12.6, "C22": 59.8, "C23": 14.6, "C33": 65.4, "C44": 16.8, "C55": 10.9, "C66": 14.8, "C15": -0.2, "C25": -0.5, "C35": -4.2, "C46": 0.2}}, "ground_state": {"method": "r²SCAN+rVV10", "program": "dft", "energy_above_hull_meV_per_atom": 0, "magnetic_order": "none"}, "notes_on_the_results": {"notes": ["The longitudinal e is largest in size along (x, y, z) = (0.44, 0.00, 0.90), at −0.11 C/m². Of that, −0.24 comes from the electrons with the atoms held, and +0.13 from the atoms' shifts, to which the vibration at 36 cm⁻¹ (52% Se and 43% Sn, by kinetic energy) gives +0.30.", "A plate's most nearly longitudinal thickness vibration has a coupling k² of up to 0.1%, with the plate's normal along (x, y, z) = (0.45, 0.85, 0.28). Along it, the static permittivity with the cell held is 11.4, and the stiffness against stretching is 55 GPa. A shear thickness vibration's k² is up to 0.5%, with the normal along (x, y, z) = (0.01, 0.00, 1.00). Its motion is along (x, y, z) = (1.00, 0.00, 0.07), with an e of 0.10 C/m² in size and a stiffness at zero field of 10.7 GPa. The static permittivity along that normal is 21.2.", "In a film that its substrate holds in the plane, the transverse coefficient e₃₁,f, which is the charge on its faces for a stretch in the plane, is up to 0.24 C/m² in size, with the film's normal along (x, y, z) = (0.24, 0.00, 0.97). With that normal, e₃₁,f is +0.24 C/m² for a stretch along (x, y, z) = (0.00, 1.00, 0.00), against +0.12 for one across that. Of the +0.24, +0.35 comes from the electrons with the atoms held, and −0.11 from the atoms' shifts, to which the vibration at 219 cm⁻¹ (55% Ga and 45% Se, by kinetic energy) gives −0.13. The harvesting figure e₃₁,f²/ε is up to 0.29 GPa, with the normal along (x, y, z) = (0.24, 0.00, 0.97), where the film's relative permittivity is 21.7.", "In size, the largest longitudinal d is 5.4 pC/N, along (x, y, z) = (0.51, 0.00, 0.86). The largest voltage coefficient g of a plate with electrodes on its faces, which is d over the free crystal's permittivity, both along its normal, is 28.7 mV m/N, along (x, y, z) = (0.56, 0.00, 0.83). The largest shear coefficient of any cut is 9.8 pC/N in size, with the field along (x, y, z) = (−0.03, 0.00, 1.00), and the shear in a plane that contains the field. The hydrostatic coefficient, which is the polarisation that an equal pressure on all sides gives, is 1.2 pC/N in size."]}, "run_times": {"this_property": ["r²SCAN+rVV10 finite-difference Γ-point phonons with their ground state (24 atoms, 24 k-points): 9.2 min on 16 vCPUs (AMD EPYC).", "r²SCAN DFPT permittivity and Born charges with their ground state (24 atoms, 24 k-points, further k-points of its own for the field's response): 4.6 min on 16 vCPUs (AMD EPYC).", "r²SCAN+rVV10 single point with Berry-phase polarisation, 9 runs (24 atoms, 32 k-points): 16 to 84 s each on 16 vCPUs, summing to 5.1 min.", "Together these used 5.1 vCPU-hours."]}}